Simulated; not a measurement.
{"formula": "SrCuAlSe3", "space_group": "P2_1/m", "property": "electronic permittivity and Born charges", "method": {"name": "HSE06 perturbation theory, with the ions held, on the structure from r²SCAN", "program": "dft", "known_error": "In our tests of HSE06 on 19 crystals without moments, the electronic permittivity was typically 2% from the measured one, and at worst 35% too low."}, "notes": ["The indices and the reflectance, at normal incidence, hold well below the gap and above the vibrations, and the polarisability is by Clausius and Mossotti's relation. A single permittivity is a mean over directions, and the single index and the reflectance follow from the mean electronic permittivity. The principal indices are listed lowest first, and the birefringence is their spread.", "Tensors have x along a and y in the plane of a and b, and a Born tensor is that of the atom at its site's listed position, with a row for each direction of the field. An element's sites are numbered in the structure's order.", "The structure's stability wasn't tested in HSE06.", "The remaining notes are on the crystal's structure and ground state.", "r²SCAN puts Cu's and Ag's filled d levels too high, so such a compound's gap is typically 0.6 to 1.1 eV too narrow, and can close."], "caution": "Some of these results are doubtful; see the notes after them.", "structure": {"cell": {"a": 8.087, "b": 3.926, "c": 8.738, "beta": 105.47}, "sites": [["Sr", "2e", 0.1955, 0.25, 0.2542], ["Cu", "2e", 0.0667, 0.25, 0.5783], ["Al", "2e", 0.6674, 0.25, 0.1502], ["Se", "2e", 0.1213, 0.25, 0.8678], ["Se", "2e", 0.5529, 0.25, 0.8529], ["Se", "2e", 0.7532, 0.25, 0.4527]], "relaxed_in": "r²SCAN", "starting_structure": "a calculated one from the Open Quantum Materials Database"}, "values": {"electronic_permittivity": 6.63, "refractive_index": 2.58, "principal_refractive_indices": [2.425, 2.634, 2.661], "birefringence": 0.236, "reflectance_below_the_gap": 0.194, "electronic_polarisability_Å3_per_formula_unit": 20.8, "electronic_permittivity_tensor": [[6.28, 0, 0.56], [0, 6.94, 0], [0.56, 0, 6.68]], "born_charges_e": [{"site": "Sr", "mean": 2.76, "tensor": [[2.98, 0, -0.59], [0, 2.48, 0], [-0.51, 0, 2.83]]}, {"site": "Cu", "mean": 0.65, "tensor": [[0.51, 0, 0.22], [0, 0.87, 0], [0.25, 0, 0.57]]}, {"site": "Al", "mean": 3.33, "tensor": [[2.75, 0, 0.86], [0, 4.01, 0], [0.69, 0, 3.21]]}, {"site": "Se1", "mean": -2.37, "tensor": [[-2.35, 0, -0.29], [0, -2.65, 0], [-0.22, 0, -2.12]]}, {"site": "Se2", "mean": -2.28, "tensor": [[-2.45, 0, 0.01], [0, -2.6, 0], [-0.12, 0, -1.8]]}, {"site": "Se3", "mean": -2.08, "tensor": [[-1.44, 0, -0.2], [0, -2.11, 0], [-0.08, 0, -2.69]]}]}, "ground_state": {"method": "r²SCAN", "program": "dft", "energy_above_hull_meV_per_atom": 95, "magnetic_order": "none"}, "notes_on_the_results": {"notes": ["Those differ slightly, which adds to the error of any difference between the runs, and can by itself fail a check.", "The field's k-mesh was a little too coarse. So HSE06's response is corrected by two thirds of the change that r²SCAN shows from that mesh to a converged one, since HSE06's electronic permittivity changed by about that share in our tests. Uncorrected, the mean electronic permittivity is 6.51.", "Where the gap without exact exchange is narrow or closed, as it is here, HSE06's electronic permittivity can be far off."]}, "run_times": {"this_property": ["HSE06 single point (12 atoms, 36 k-points): 27 s on 16 vCPUs (Intel Xeon).", "HSE06 DFPT permittivity and Born charges with their ground state (12 atoms, 36 k-points): 35 min on 32 vCPUs (Intel Xeon).", "r²SCAN DFPT permittivity and Born charges with their ground state (12 atoms, 36 k-points): 1.9 min on 16 vCPUs (Intel Xeon).", "r²SCAN DFPT permittivity and Born charges with their ground state (12 atoms, 80 k-points, 288-point k-mesh for the density and further k-points of its own for the field's response): 3.5 min on 16 vCPUs (Intel Xeon).", "Together these used 20 vCPU-hours."]}}